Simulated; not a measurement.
{"formula": "Na2Te", "space_group": "Fm-3m", "property": "orbital make-up of the electronic states", "method": {"name": "r²SCAN+rVV10, with Löwdin's projections of the states", "program": "our DFT code", "known_error": "In our tests on 61 crystals, our DFT code and VASP agreed within 0.05 eV on a centre and 1 point on a share nine times in ten, but another choice of orbitals often changes a share by 10 to 60% of itself, and typically moves a centre by 0.1 eV, or by 0.3 for an early metal's d and 0.7 for a metal's p."}, "notes": ["Our DFT code projects the states on free atoms' orbitals, made orthogonal by Löwdin's method, and our own script averages over energy, so counts and shares are approximate.", "A shell's centre is the mean energy of the middle 80% of its filled states, over all its element's atoms, and its marks are the means around their 10% and 90% points. Its count includes its share of the bonds, so a formally empty shell has one too.", "Energies are from the valence-band top, and states are counted down to −17 eV. A shell may have gaps between its marks, so its centre is a mean and needn't be a level. Weight in a distant band can pull a mark far out, and the centre too.", "The shares of the highest filled and the lowest empty state are means over any states that are degenerate with them. Those within 0.3 eV can differ, since a flatter band nearby can outweigh that state.", "These states are calculated without spin–orbit coupling, which would split Te 5p.", "The remaining notes are on the crystal's structure and ground state.", "The gap in r²SCAN+rVV10 is typically 20 to 30% too narrow, by our tests.", "With spin–orbit coupling a gap in r²SCAN+rVV10 is usually too narrow, so it needn't be nearer the real one than the gap without."], "caution": "Some of these results are doubtful; see the notes after them.", "structure": {"cell": {"a": 7.24}, "sites": [["Na", "8c", 0.25, 0.25, 0.25], ["Te", "4a", 0, 0, 0]], "relaxed_in": "r²SCAN+rVV10", "starting_structure": "a measured one from the Crystallography Open Database"}, "values": {"filled_shells": {"Te 5s": {"electrons_per_atom": 1.8, "centre_eV": -9.2, "lower_mark_eV": -9.3, "upper_mark_eV": -9.1}, "Te 5p": {"electrons_per_atom": 5.3, "centre_eV": -0.72, "lower_mark_eV": -1.5, "upper_mark_eV": -0.2}}, "shares_within_0.3_eV_of_the_valence_band_top_percent": {"Te 5p": 98, "the rest": 2}, "shares_within_0.3_eV_of_the_conduction_band_bottom_percent": {"Te 5s": 27, "Te 5p": 5, "the rest": 68}, "shares_of_the_highest_filled_state_percent": {"Te 5p": 99, "the rest": 1}, "shares_of_the_lowest_empty_state_percent": {"Te 5s": 29, "the rest": 71}}, "ground_state": {"method": "r²SCAN+rVV10", "program": "our DFT code", "energy_above_hull_meV_per_atom": 0, "magnetic_order": "none"}, "notes_on_the_results": {"notes": ["The rest of the states lies in shells that aren't named, such as most elements' outer s, or in no orbital, as between the atoms. At the conduction-band bottom it is so large that the named shells are a poor description. Most metals' empty p shells aren't projected on, so their neighbours' counts and shares take in part of that weight.", "The remaining notes are on the crystal's structure and ground state.", "Learned potentials relaxed some other structures of this formula and put them higher, and DFT didn't calculate them, so one may still be lower."]}, "run_times": {"this_property": ["Our DFT code, r²SCAN+rVV10 single point with density of states (3 atoms, 6×6×6 k-mesh, 13×13×13 k-mesh for the density of states): 7 s on 4 vCPUs (AMD EPYC)."]}}